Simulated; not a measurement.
{"series": "Wet etching of Ga(OH)₂(H₂O)–PH₂, with 1 further water molecule", "what_changes": "the etchant", "about": "These values are gathered from the members' own records, and the series may have further members that aren't given here. A pair of members is compared in the methods that have both. The methods disagree on it if two put it in opposite orders, each by more than any stated margin, and it's otherwise too close to tell if one is within that margin. Signs are counted likewise. A percentage is null where the mean size is within the margin. Agreement between methods doesn't show that they're right.", "quantities": [{"quantity": "the free-energy barrier at 25 °C, in kJ/mol, as the largest rise from the separate reactants, their complex or an intermediate", "methods_and_checks": ["Each cluster is a free molecule, whose name gives the bond that breaks after a dash, or as atoms 1 and 2 of its SMILES, and one step's rate isn't a film's etch rate. The functionals' values are def2-TZVPD single points by PySCF 2.15.1, in SMD water unless another continuum is named, on B3LYP-D4's structures, which a learned potential proposed, and with B3LYP-D4's vibrations. Any CCSD(T) is Psi4 1.11's DLPNO, with MP2's correction to the basis limit and ωB97M-V's solvation. The separate reactants are the cluster alone, and the etchant with its waters, each at 1 mol/L but for water, which is pure. Every method's barrier is along the path whose top is the lowest found by ωB97M-V, though it may start from a minimum beside that path, and every method's highest free energy is on that same path, which needn't be the lowest by the other methods. These calculations missed their check against measurements. ωB97M-V's barriers are 13 kJ/mol (17%) off on average for molecules in water, and order 49 of 53 clearly different pairs rightly, but its differences are about as far off as the measured ones are large. Against films' etch rates it's 27 kJ/mol (30%) off for Si, Ge and their compounds, and 44 (54%) too low for metals' oxides. It orders only 24 of 35 clear pairs of films rightly, and wrongly makes nitride faster than silica in dilute HF, and Ge slower than Si in H₂O₂.", "A metal starts with at most four neighbours here, fewer than it has in many solids, and so may react far more easily than its film. Its levels include its uptake of water, which is taken to be fast, so they aren't like for like with a nonmetal's. It can take up only the case's own few waters, which it shares with any second metal, so it may still have too few.", {"for": ["OH⁻", "H₃O⁺ (hydrolysis)"], "about": "The continuum alone hydrates a small ion too weakly, so with few waters the separate reactants lie too high, by tens of kJ/mol where there are none, and the levels above them are too low. The barrier can still be much higher, with so little water to carry a proton or hydrate the group that leaves."}, {"for": ["OH⁻", "H₃O⁺ (hydrolysis)"], "about": "Water's own path also runs in such a bath, so a barrier above water's doesn't mean that this etchant slows the step."}, {"for": ["H₂O₂, as an oxidant"], "about": "In our oxidations by peroxides, ωB97M-V is on average 14 kJ/mol (about 12% of the barrier) above CCSD(T) at 100 highest saddles whose O–O is over 1.7 Å, by up to 49, but on average level with it at 292 shorter ones. So a barrier with a long O–O is probably too high, and its choice between two mechanisms with unlike O–O lengths is unreliable."}, {"for": ["H₂O₂, as an oxidant"], "about": "The products' complex is the lowest oxidised form that was found, which may lie further steps beyond the last saddle."}], "members": [{"member": "water", "note": "Hydrolysis.", "ωB97M-V": 75.2, "PBE0-D3(BJ)": 60.1, "r²SCAN-D4": 56.1, "LC-ωPBE-D3(BJ)": 60.7, "CCSD(T)": 81.2, "ωB97M-V in C-PCM": 77.3}, {"member": "OH⁻", "note": "Hydrolysis.", "ωB97M-V": 99.4, "PBE0-D3(BJ)": 102.3, "r²SCAN-D4": 98.6, "LC-ωPBE-D3(BJ)": 107.4, "CCSD(T)": 105.3, "ωB97M-V in C-PCM": 99.9}, {"member": "H₃O⁺ (hydrolysis)", "note": "Hydrolysis.", "ωB97M-V": 66.4, "PBE0-D3(BJ)": 53.4, "r²SCAN-D4": 51.8, "LC-ωPBE-D3(BJ)": 49.0, "CCSD(T)": 62.8, "ωB97M-V in C-PCM": 68.6}, {"member": "HF", "note": "Binding first.", "ωB97M-V": 69.9, "PBE0-D3(BJ)": 57.7, "r²SCAN-D4": 53.9, "LC-ωPBE-D3(BJ)": 55.0, "CCSD(T)": 71.4, "ωB97M-V in C-PCM": 72.5}, {"member": "H₃PO₄", "note": "Binding first.", "ωB97M-V": 63.5, "PBE0-D3(BJ)": 50.7, "r²SCAN-D4": 45.5, "LC-ωPBE-D3(BJ)": 46.8, "ωB97M-V in C-PCM": 59.6}, {"member": "H₂O₂, as an oxidant", "note": "Oxidation in several steps. Its record lists a doubt.", "ωB97M-V": 101.3, "PBE0-D3(BJ)": 86.8, "r²SCAN-D4": 59.1, "LC-ωPBE-D3(BJ)": 120.5, "CCSD(T)": 85.3, "ωB97M-V in C-PCM": 90.8}], "agreement": {"margin": 4.0, "all methods": {"on_each_member's_sign": {"agree": 6, "disagree": 0}, "on_each_pair's_order": {"agree": 10, "disagree": 1, "too_close_to_tell": 4}}, "PBE0-D3(BJ) against ωB97M-V": {"on_each_member's_sign": {"agree": 6, "disagree": 0}, "on_each_pair's_order": {"agree": 11, "disagree": 0, "too_close_to_tell": 4}, "mean_difference": -10.8, "mean_absolute_difference_as_percent_of_the_mean_size": 14.8, "mean_absolute_difference_in_changes_between_members_as_percent_of_their_mean_size": 33.1}, "r²SCAN-D4 against ωB97M-V": {"on_each_member's_sign": {"agree": 6, "disagree": 0}, "on_each_pair's_order": {"agree": 10, "disagree": 0, "too_close_to_tell": 5}, "mean_difference": -18.5, "mean_absolute_difference_as_percent_of_the_mean_size": 23.3, "mean_absolute_difference_in_changes_between_members_as_percent_of_their_mean_size": 75.9}, "LC-ωPBE-D3(BJ) against ωB97M-V": {"on_each_member's_sign": {"agree": 6, "disagree": 0}, "on_each_pair's_order": {"agree": 12, "disagree": 0, "too_close_to_tell": 3}, "mean_difference": -6.05, "mean_absolute_difference_as_percent_of_the_mean_size": 19.1, "mean_absolute_difference_in_changes_between_members_as_percent_of_their_mean_size": 87.8}, "ωB97M-V in C-PCM against ωB97M-V": {"on_each_member's_sign": {"agree": 6, "disagree": 0}, "on_each_pair's_order": {"agree": 12, "disagree": 0, "too_close_to_tell": 3}, "mean_difference": -1.17, "mean_absolute_difference_as_percent_of_the_mean_size": 4.6, "mean_absolute_difference_in_changes_between_members_as_percent_of_their_mean_size": 29.1}, "CCSD(T) against ωB97M-V": {"on_each_member's_sign": {"agree": 5, "disagree": 0}, "on_each_pair's_order": {"agree": 8, "disagree": 0, "too_close_to_tell": 2}, "mean_difference": -1.24, "mean_absolute_difference_as_percent_of_the_mean_size": 8.0, "mean_absolute_difference_in_changes_between_members_as_percent_of_their_mean_size": 53.9}}}, {"quantity": "the path's highest free energy above the separate reactants at 25 °C, in kJ/mol", "methods_and_checks": ["Each cluster is a free molecule, whose name gives the bond that breaks after a dash, or as atoms 1 and 2 of its SMILES, and one step's rate isn't a film's etch rate. The functionals' values are def2-TZVPD single points by PySCF 2.15.1, in SMD water unless another continuum is named, on B3LYP-D4's structures, which a learned potential proposed, and with B3LYP-D4's vibrations. Any CCSD(T) is Psi4 1.11's DLPNO, with MP2's correction to the basis limit and ωB97M-V's solvation. The separate reactants are the cluster alone, and the etchant with its waters, each at 1 mol/L but for water, which is pure. Every method's barrier is along the path whose top is the lowest found by ωB97M-V, though it may start from a minimum beside that path, and every method's highest free energy is on that same path, which needn't be the lowest by the other methods. These calculations missed their check against measurements. ωB97M-V's barriers are 13 kJ/mol (17%) off on average for molecules in water, and order 49 of 53 clearly different pairs rightly, but its differences are about as far off as the measured ones are large. Against films' etch rates it's 27 kJ/mol (30%) off for Si, Ge and their compounds, and 44 (54%) too low for metals' oxides. It orders only 24 of 35 clear pairs of films rightly, and wrongly makes nitride faster than silica in dilute HF, and Ge slower than Si in H₂O₂.", "A metal starts with at most four neighbours here, fewer than it has in many solids, and so may react far more easily than its film. Its levels include its uptake of water, which is taken to be fast, so they aren't like for like with a nonmetal's. It can take up only the case's own few waters, which it shares with any second metal, so it may still have too few.", {"for": ["OH⁻", "H₃O⁺ (hydrolysis)"], "about": "The continuum alone hydrates a small ion too weakly, so with few waters the separate reactants lie too high, by tens of kJ/mol where there are none, and the levels above them are too low. The barrier can still be much higher, with so little water to carry a proton or hydrate the group that leaves."}, {"for": ["OH⁻", "H₃O⁺ (hydrolysis)"], "about": "Water's own path also runs in such a bath, so a barrier above water's doesn't mean that this etchant slows the step."}, {"for": ["H₂O₂, as an oxidant"], "about": "In our oxidations by peroxides, ωB97M-V is on average 14 kJ/mol (about 12% of the barrier) above CCSD(T) at 100 highest saddles whose O–O is over 1.7 Å, by up to 49, but on average level with it at 292 shorter ones. So a barrier with a long O–O is probably too high, and its choice between two mechanisms with unlike O–O lengths is unreliable."}, {"for": ["H₂O₂, as an oxidant"], "about": "The products' complex is the lowest oxidised form that was found, which may lie further steps beyond the last saddle."}], "members": [{"member": "water", "ωB97M-V": 75.2, "PBE0-D3(BJ)": 54.8, "r²SCAN-D4": 48.6, "LC-ωPBE-D3(BJ)": 60.7, "CCSD(T)": 81.2, "ωB97M-V in C-PCM": 70.3}, {"member": "OH⁻", "ωB97M-V": 24.9, "PBE0-D3(BJ)": 25.6, "r²SCAN-D4": 19.2, "LC-ωPBE-D3(BJ)": 34.2, "CCSD(T)": 27.6, "ωB97M-V in C-PCM": -2.6}, {"member": "H₃O⁺ (hydrolysis)", "ωB97M-V": 41.9, "PBE0-D3(BJ)": 26.7, "r²SCAN-D4": 28.4, "LC-ωPBE-D3(BJ)": 30.1, "CCSD(T)": 39.7, "ωB97M-V in C-PCM": 32.4}, {"member": "HF", "ωB97M-V": 43.8, "PBE0-D3(BJ)": 27.3, "r²SCAN-D4": 20.3, "LC-ωPBE-D3(BJ)": 30.4, "CCSD(T)": 51.6, "ωB97M-V in C-PCM": 37.5}, {"member": "H₃PO₄", "ωB97M-V": 24.5, "PBE0-D3(BJ)": 2.5, "r²SCAN-D4": -1.5, "LC-ωPBE-D3(BJ)": 7.1, "ωB97M-V in C-PCM": 17.9}, {"member": "H₂O₂, as an oxidant", "ωB97M-V": 101.3, "PBE0-D3(BJ)": 82.9, "r²SCAN-D4": 51.4, "LC-ωPBE-D3(BJ)": 120.5, "CCSD(T)": 85.3, "ωB97M-V in C-PCM": 87.8}], "agreement": {"margin": 4.0, "all methods": {"on_each_member's_sign": {"agree": 4, "disagree": 0, "too_close_to_tell": 2}, "on_each_pair's_order": {"agree": 10, "disagree": 3, "too_close_to_tell": 2}}, "PBE0-D3(BJ) against ωB97M-V": {"on_each_member's_sign": {"agree": 5, "disagree": 0, "too_close_to_tell": 1}, "on_each_pair's_order": {"agree": 11, "disagree": 0, "too_close_to_tell": 4}, "mean_difference": -15.3, "mean_absolute_difference_as_percent_of_the_mean_size": 29.9, "mean_absolute_difference_in_changes_between_members_as_percent_of_their_mean_size": 24.4}, "r²SCAN-D4 against ωB97M-V": {"on_each_member's_sign": {"agree": 5, "disagree": 0, "too_close_to_tell": 1}, "on_each_pair's_order": {"agree": 11, "disagree": 0, "too_close_to_tell": 4}, "mean_difference": -24.2, "mean_absolute_difference_as_percent_of_the_mean_size": 46.6, "mean_absolute_difference_in_changes_between_members_as_percent_of_their_mean_size": 49.0}, "LC-ωPBE-D3(BJ) against ωB97M-V": {"on_each_member's_sign": {"agree": 6, "disagree": 0}, "on_each_pair's_order": {"agree": 11, "disagree": 1, "too_close_to_tell": 3}, "mean_difference": -4.77, "mean_absolute_difference_as_percent_of_the_mean_size": 27.5, "mean_absolute_difference_in_changes_between_members_as_percent_of_their_mean_size": 47.7}, "ωB97M-V in C-PCM against ωB97M-V": {"on_each_member's_sign": {"agree": 5, "disagree": 0, "too_close_to_tell": 1}, "on_each_pair's_order": {"agree": 13, "disagree": 0, "too_close_to_tell": 2}, "mean_difference": -11.4, "mean_absolute_difference_as_percent_of_the_mean_size": 21.9, "mean_absolute_difference_in_changes_between_members_as_percent_of_their_mean_size": 25.6}, "CCSD(T) against ωB97M-V": {"on_each_member's_sign": {"agree": 5, "disagree": 0}, "on_each_pair's_order": {"agree": 9, "disagree": 0, "too_close_to_tell": 1}, "mean_difference": -0.34, "mean_absolute_difference_as_percent_of_the_mean_size": 12.1, "mean_absolute_difference_in_changes_between_members_as_percent_of_their_mean_size": 30.0}}}, {"quantity": "the free energy of the whole reaction with the neutral reagent, between separate molecules with no explicit water at 25 °C, in kJ/mol", "methods_and_checks": ["Each cluster is a free molecule, whose name gives the bond that breaks after a dash, or as atoms 1 and 2 of its SMILES, and one step's rate isn't a film's etch rate. The functionals' values are def2-TZVPD single points by PySCF 2.15.1, in SMD water unless another continuum is named, on B3LYP-D4's structures, which a learned potential proposed, and with B3LYP-D4's vibrations. Any CCSD(T) is Psi4 1.11's DLPNO, with MP2's correction to the basis limit and ωB97M-V's solvation. The separate reactants are the cluster alone, and the etchant with its waters, each at 1 mol/L but for water, which is pure.", "Against eight measured equilibria, ωB97M-V's net reactions are 28 kJ/mol (109%) too favourable for the four in which HF replaces a borate's OH, and 6 (47%) off on average for the rest.", {"for": ["HF"], "about": "Against the NBS tables (Wagman et al., J. Phys. Chem. Ref. Data 11, Suppl. 2, 1982), ωB97M-V in SMD hydrates a lone HF 14 kJ/mol (43%) too weakly, and a water 4 kJ/mol (16%) too strongly, which by itself makes the side with HF too high."}], "members": [{"member": "water", "ωB97M-V": -19.5, "PBE0-D3(BJ)": -9.1, "r²SCAN-D4": -17.5, "LC-ωPBE-D3(BJ)": -17.4, "CCSD(T)": -17.9, "ωB97M-V in C-PCM": -21.0}, {"member": "HF", "ωB97M-V": -60.4, "PBE0-D3(BJ)": -49.2, "r²SCAN-D4": -60.1, "LC-ωPBE-D3(BJ)": -59.2, "CCSD(T)": -55.8, "ωB97M-V in C-PCM": -59.9}, {"member": "H₃PO₄", "ωB97M-V": -54.9, "PBE0-D3(BJ)": -47.9, "r²SCAN-D4": -54.7, "LC-ωPBE-D3(BJ)": -55.5, "CCSD(T)": -52.4, "ωB97M-V in C-PCM": -61.3}, {"member": "H₂O₂, as an oxidant", "ωB97M-V": -337.3, "PBE0-D3(BJ)": -322.6, "r²SCAN-D4": -328.5, "LC-ωPBE-D3(BJ)": -336.5, "CCSD(T)": -344.1, "ωB97M-V in C-PCM": -336.1}], "agreement": {"margin": 4.0, "all methods": {"on_each_member's_sign": {"agree": 4, "disagree": 0}, "on_each_pair's_order": {"agree": 5, "disagree": 0, "too_close_to_tell": 1}}, "PBE0-D3(BJ) against ωB97M-V": {"on_each_member's_sign": {"agree": 4, "disagree": 0}, "on_each_pair's_order": {"agree": 5, "disagree": 0, "too_close_to_tell": 1}, "mean_difference": 10.8, "mean_absolute_difference_as_percent_of_the_mean_size": 9.2, "mean_absolute_difference_in_changes_between_members_as_percent_of_their_mean_size": 2.5}, "r²SCAN-D4 against ωB97M-V": {"on_each_member's_sign": {"agree": 4, "disagree": 0}, "on_each_pair's_order": {"agree": 6, "disagree": 0}, "mean_difference": 2.83, "mean_absolute_difference_as_percent_of_the_mean_size": 2.4, "mean_absolute_difference_in_changes_between_members_as_percent_of_their_mean_size": 2.9}, "LC-ωPBE-D3(BJ) against ωB97M-V": {"on_each_member's_sign": {"agree": 4, "disagree": 0}, "on_each_pair's_order": {"agree": 5, "disagree": 0, "too_close_to_tell": 1}, "mean_difference": 0.875, "mean_absolute_difference_as_percent_of_the_mean_size": 1.0, "mean_absolute_difference_in_changes_between_members_as_percent_of_their_mean_size": 0.9}, "CCSD(T) against ωB97M-V": {"on_each_member's_sign": {"agree": 4, "disagree": 0}, "on_each_pair's_order": {"agree": 5, "disagree": 0, "too_close_to_tell": 1}, "mean_difference": 0.475, "mean_absolute_difference_as_percent_of_the_mean_size": 3.3, "mean_absolute_difference_in_changes_between_members_as_percent_of_their_mean_size": 3.7}, "ωB97M-V in C-PCM against ωB97M-V": {"on_each_member's_sign": {"agree": 4, "disagree": 0}, "on_each_pair's_order": {"agree": 5, "disagree": 0, "too_close_to_tell": 1}, "mean_difference": -1.55, "mean_absolute_difference_as_percent_of_the_mean_size": 2.0, "mean_absolute_difference_in_changes_between_members_as_percent_of_their_mean_size": 2.6}}}]}